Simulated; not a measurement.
{"title": "A matched pair for the selective deposition of Mo: MoCp₂H₂, with AcOH as the inhibitor, on Mo(110) and on SiO₂", "precursor": "MoCp₂H₂ [bis(cyclopentadienyl)dihydridomolybdenum]", "inhibitor": "AcOH [acetic acid]", "co-reactant": "H₂ [hydrogen]", "series": ["Selective deposition: each precursor, after AcOH [acetic acid], on two surfaces. The first is bare Mo(110), and the second is amorphous SiO₂ with 4.1 OH per nm²", "Selective deposition: MoCp₂H₂ [bis(cyclopentadienyl)dihydridomolybdenum], after each inhibitor, on two surfaces. The first is bare Mo(110), and the second is amorphous SiO₂ with 4.1 OH per nm²"], "method": "Plane-wave PAW DFT, on periodic slabs. Learned potentials quenched any glass and proposed the poses and paths, and r²SCAN+rVV10 refined the lowest, so it gives the structures, bond lengths and charges. The other functionals' energies are single points on those structures, with hybrids only where the slab has a gap. A lower pose or path may exist, and only a few sorts of first reaction were searched. On a layer those were up to three sorts at what is left of the surface, and one attack on the inhibitor.", "known_errors": "Such calculations failed our test of whether they predict a measured selectivity. A kinetic rule, which we fixed beforehand, turned their energies into a call of growth on one surface, on the other, or with no selectivity. It was right for 22 of 50 published cases (44%), where always saying “no selectivity” is right for 25. Of the 25 selective cases it got 6 and had 3 backwards, and it called 9 of the other 25 selective. Where all the functionals agreed it was right for 19 of 38. On 24 further cases it got 11, as does that same guess. This tests the slabs, the energies and that rule together, and says nothing of any one energy's accuracy. The simpler comparisons of rates that are given here weren't tested themselves, and neither they nor the methods' agreement should be read as a forecast of whether or where a film grows. Each surface is one small, ideal patch, which is taken to stay as it is. A rate is that of the most reactive site that was found, however scarce, so a face with few such sites can seem as reactive as one with many. Steps, grain boundaries, dirt, later reactions, the precursor's decomposition in the gas and the growth of nuclei are left out, so a ratio of first steps' rates isn't a film's selectivity. This method's transition states missed our check against measurements: r²SCAN+rVV10 put 18 of 19, mostly of small molecules on silicon and metals, lower against the gas than experiments do, and was off by 0.38 eV on average (76% of their mean size, or 3.7 decades in a rate at 250 °C), and rev-vdW-DF2 by 0.30 eV (59%). A second check judged r²SCAN+rVV10's mean errors by pass marks that we fixed beforehand. Its measurements are mostly of small molecules, and its desorptions mostly of weakly bound ones, near 200 K. The 55 free-energy barriers to desorption from metals were 22% off, mostly too high, which passes, but is no better than guessing one value for all (rev-vdW-DF2 was 30% off, mostly too low, and misses). Without Au and Ag r²SCAN+rVV10's error is 32%, which would miss. The 31 on bare oxides and graphite were 18% off, which passes (rev-vdW-DF2 was 29% off, and misses). The 20 prefactors of desorption were 1.5 decades off, mostly too high, which only just passes, but is no better than guessing one value for all. The 16 free-energy barriers to a first reaction on metals were 26% off, mostly too low, which misses (rev-vdW-DF2 was 26% off, mostly too low, and misses). The 14 free-energy barriers to a layer's decomposition on metals were 51% off, mostly too high, which misses, and is no better than guessing one value for all (rev-vdW-DF2 was 50% off, and misses). The worst was four times too high, in a perfect layer that left its fragments no free site, and 3 more layers gave no value. The 10 chances that a precursor reacts at a collision were 4.2 decades off, too high in 8, which misses, and is no better than guessing one value for all (rev-vdW-DF2 was 4.0 decades off, too high in 8, and misses). About half of those references are our estimates from the dose that saturates a face, whereas the calculation is for its best site. The 12 chances that H₂ or CH₄ reacts at a collision with a metal were 1.6 decades off, too high in 12, which passes (rev-vdW-DF2 was 1.0 decades off, too high in 10, and passes). The 43 full layers' densities were 27% off, which misses. On metals the outcome was right for 42 of 43 molecules that react on heating, and 18 of 27 that leave whole, which misses. Another 5 of its slowest cases hadn't ended. No rate was checked for a precursor of Mo, Ru or Hf, on a native oxide, or for any precursor on a layer. The SiO₂ slab isn't in its lowest form. The values here count from the slab as it was prepared, unless they say otherwise.", "definitions": "Energies are electronic ones, in eV, with no zero-point term. A binding energy, a top and a reaction energy count from the surface and the molecule apart, and are negative where they lie lower. A reaction's top is its highest saddle, or what stands in for one, and its products may lie higher still. Its barrier is that top above the whole molecule's bound state, as it's given. No barrier was searched between that state and the gas or a path's start, so the desorption barrier is taken as the binding's size. A reaction's values are those of the site where its path was followed, and its product may lie lower at another. A table of the fastest reaction's rates takes each method's own fastest at each temperature. But on a layer each reaction's way in from the gas was followed too, and gives the top where it's the harder step. A layer's loss counts from the intact layer, with any co-reactant apart. It's that of one of the better-held molecules, so a weaker one may go sooner, and the last ones later. A method that has no value for it is given r²SCAN+rVV10's in the fates. Those and the uptakes are a freshly dosed layer's, before any co-reactant. A star marks what is bound to the surface, and ·H a molecule or ligand that has taken up a hydrogen.", "rates": {"about": "Rates are by transition-state theory, from each named method's energies on r²SCAN+rVV10's structures, with a value for each temperature. The spread is the range of the methods' logarithms. rev-vdW-DF2 and optB88-vdW are close kin, so their agreement shows little. Gases are ideal, with their translation, rigid rotation, symmetry number and spin. Calculated vibrations are r²SCAN+rVV10's harmonic ones, of the whole molecule and of the surface's light atoms that it engages. A small imaginary one counts as real, and any under 50 cm⁻¹ is raised to that. Estimated vibrations come from a rule of ours, which turns a gas's rigid motions into soft vibrations and is fitted to calculated ones, so their prefactors are only typical ones. On 919 calculated states, most of them outside that fit, it misses the free energy's thermal part by 12% on average (about 13-fold in a rate at 280 °C), and by far more with bulky ligands, so it's shifted to match a like calculated state where there is one. For a bulky precursor that is bonded or reacting on an insulator's layer, that shift instead comes from fits of ours to how tightly its structure is held, made on about 4,000 calculated states. With each face left out in turn, they miss those states' thermal part by 5% on average (about threefold in a rate at 250 °C). They're less sure in the most crowded states, and at a top that is no saddle. On a conductor's layer the same fits are used, and are less sure, since they were made on insulators. They're corrected there by half of their mean miss on the clean face, for that precursor or else for others. Every site is taken to cover 0.2 nm², to match the calculated one, to ignore its neighbours and to trap each molecule that strikes it while it's empty. Desorption follows from that by detailed balance. “At once” marks a constant over kT/h, about 10¹³ s⁻¹, where this theory fails and no spread is given. A reaction's rate is how fast an unreacted site is converted for good, if that were its only reaction. A product can fall back until its by-product leaves, or until a further step uses it up, which is assumed to take a second. Only the time that a site spends unreacted is counted, so a rate can exceed that step's. A layer's group that leaves as a molecule counts as lost only once it's in the gas. An H atom that splits off an arriving molecule on a metal is assumed not to return. The rate includes the wait for a molecule, so it can't exceed the collisions, and methods that all reach that limit may still differ on the barrier. Tunnelling, other conformers and a weakly bound molecule's free gliding are left out, so the spread isn't the whole error. These are single steps on an ideal face, and not rates of growth.", "celsius": [150, 250, 350], "pressures_Pa": {"precursor": 10, "inhibitor": 100, "co-reactant": 100}}, "surfaces": {"Mo(110)": {"is": "bare Mo(110)", "work_function_eV": {"r²SCAN+rVV10": 4.74}}, "SiO₂": {"is": "amorphous SiO₂ with 4.1 OH per nm²", "note": "This is one patch of 1.5 nm² of one glass, whose sites differ from each other and from other patches'. It has strained small rings, and hollows about 5 Å deep.", "slab's_band_edges_from_the_vacuum_eV": {"r²SCAN+rVV10": {"highest_filled": -8.15, "lowest_empty": -1.93}, "HSE06-D3(BJ)": {"highest_filled": -9.09, "lowest_empty": -1.75}}}}, "precursor_on_the_clean_surfaces": {"Mo(110)": {"cell": "1.12 nm², 64 atoms before the gas, 3×3 k-points and 510 eV", "doubts": ["Some of these results are doubtful; see the notes after them."], "whole_molecule": {"held_by": "4 bonds between its Mo and the face's Mo, 7 bonds between its C and the face's Mo and 2 bonds between its H and the face's Mo", "shortest_distances_Å": {"its Mo to the face's Mo": 2.64, "its C to the face's Mo": 2.18, "its H to the face's Mo": 1.93}, "its_most_stretched_bond": "Mo–C, by 85%", "bader_charge_of_the_bound_molecule_e": -1.65, "binding_energy_eV": {"r²SCAN+rVV10": -3.6, "rev-vdW-DF2": -3.22, "optB88-vdW": -3.04, "spread": "0.56 eV (16%)"}, "vibrations": "calculated", "desorption": {"log10_prefactor_per_second_at_250_C": 18.3, "log10_rate_constant_per_second": {"r²SCAN+rVV10": [-25.8, -17.3, -11.6], "rev-vdW-DF2": [-21.2, -13.6, -8.5], "optB88-vdW": [-19.2, -12.0, -7.1], "spread": [6.6, 5.3, 4.5]}}}, "fastest_reaction_by_r²SCAN+rVV10_at_250_C": {"equation": "MoCp₂H₂ → MoH(C₅H₅)₂* + H*", "doubts": ["Some of these results are doubtful; see the notes after them."], "sort": "scission of its Mo–H bond", "lengths_at_its_top_Å": {"Mo–H, parting": 1.85}, "bader_charge_of_the_gas's_atoms_at_its_end_e": -1.76, "top_eV": {"r²SCAN+rVV10": -3.27, "rev-vdW-DF2": -2.91, "optB88-vdW": -2.75, "spread": "0.52 eV (16%)"}, "reaction_energy_eV": {"r²SCAN+rVV10": -4.38, "rev-vdW-DF2": -3.92, "optB88-vdW": -3.73, "spread": "0.65 eV (15%)"}, "vibrations": "calculated", "log10_prefactor_per_second_at_250_C": 12.9, "notes_on_the_results": {"doubts": ["Another proposed path, which might be lower, came to nothing in DFT.", "Its saddle is very loose, or another motion's."]}}, "log10_rate_of_the_fastest_reaction_per_site_per_second": {"r²SCAN+rVV10": [4.2, 4.2, 4.1], "rev-vdW-DF2": [4.2, 4.2, 4.1], "optB88-vdW": [4.2, 4.2, 4.1], "spread": [0.0, 0.0, 0.0]}, "other_reactions": [{"equation": "MoCp₂H₂ → C₁₀H₁₁Mo* + H*, by C–H scission", "r²SCAN+rVV10": {"reaction_energy_eV": -3.77}}], "notes_on_the_results": {"doubts": ["The bound molecule has a bond far longer than in the gas (Mo–C, by 85%), so it's only loosely called whole. Its binding, and the barriers that count from it, are those of a molecule that has already opened or partly come apart."]}}, "SiO₂": {"cell": "1.45 nm², 101 atoms before the gas, 1×1 k-points and 540 eV", "whole_molecule": {"held_by": "3 dihydrogen bonds between its H and the face's H", "shortest_distances_Å": {"its H to the face's H": 1.71}, "bader_charge_of_the_bound_molecule_e": 0.11, "binding_energy_eV": {"r²SCAN+rVV10": -1.25, "rev-vdW-DF2": -1.16, "optB88-vdW": -1.42, "HSE06-D3(BJ)": -1.36, "ωB97M-V": -1.31, "spread": "0.26 eV (21%)"}, "vibrations": "calculated", "desorption": {"log10_prefactor_per_second_at_250_C": 17.3, "log10_rate_constant_per_second": {"r²SCAN+rVV10": [3.9, 6.5, 8.2], "rev-vdW-DF2": [5.0, 7.4, 9.0], "optB88-vdW": [1.9, 4.9, 6.9], "HSE06-D3(BJ)": [2.5, 5.4, 7.3], "ωB97M-V": [3.2, 5.9, 7.7], "spread": [3.1, 2.5, 2.1]}}}, "fastest_reaction_by_r²SCAN+rVV10_at_250_C": {"equation": "O–H* + MoCp₂H₂ → O–MoH(C₅H₅)₂* + H₂", "doubts": ["Some of these results are doubtful; see the notes after them."], "sort": "exchange of its H with the face's O–H", "lengths_at_its_top_Å": {"O–H, parting": 2.14, "Mo–H, parting": 2.48, "H–H, forming": 0.76, "Mo–O, forming": 2.92}, "top_eV": {"r²SCAN+rVV10": 0.21, "rev-vdW-DF2": 0.21, "optB88-vdW": -0.17, "HSE06-D3(BJ)": 0.25, "ωB97M-V": 0.2, "spread": "0.42 eV (200%)"}, "reaction_energy_with_the_by_product_in_the_gas_eV": {"r²SCAN+rVV10": -0.87, "rev-vdW-DF2": -0.86, "HSE06-D3(BJ)": -0.81, "ωB97M-V": -0.92}, "desorption_barrier_of_the_by_product_eV": {"r²SCAN+rVV10": 0.06, "rev-vdW-DF2": 0.06, "optB88-vdW": 0.08, "HSE06-D3(BJ)": 0.08, "ωB97M-V": 0.08, "spread": "0.02 eV"}, "vibrations": "calculated", "log10_prefactor_per_second_at_250_C": 13.0, "notes_on_the_results": {"doubts": ["Bonds changed as its surface was relaxed, so that may differ from its description."]}}, "log10_rate_of_the_fastest_reaction_per_site_per_second": {"r²SCAN+rVV10": [-3.8, -2.7, -2.3], "rev-vdW-DF2": [-3.3, -2.7, -2.3], "optB88-vdW": [-1.0, 0.9, 0.8], "HSE06-D3(BJ)": [-5.5, -3.2, -2.7], "ωB97M-V": [-4.3, -2.7, -2.3], "spread": [4.5, 4.1, 3.5]}, "other_reactions": [{"equation": "O–H* + MoCp₂H₂ → O–MoH₂(C₅H₅)* + CpH", "r²SCAN+rVV10": {"reaction_energy_with_the_by_product_in_the_gas_eV": 1.22}}]}}, "inhibitor_on_the_clean_surfaces": {"Mo(110)": {"cell": "1.12 nm², 64 atoms before the gas, 3×3 k-points and 540 eV", "doubts": ["Some of these results are doubtful; see the notes after them."], "whole_molecule": {"held_by": "1 bond between its C and the face's Mo and 4 bonds between its O and the face's Mo", "shortest_distances_Å": {"its C to the face's Mo": 2.16, "its O to the face's Mo": 2.13}, "its_most_stretched_bond": "C–O, by 20%", "bader_charge_of_the_bound_molecule_e": -1.01, "binding_energy_eV": {"r²SCAN+rVV10": -1.94, "rev-vdW-DF2": -1.69, "optB88-vdW": -1.72, "spread": "0.25 eV (13%)"}, "vibrations": "calculated", "desorption": {"log10_prefactor_per_second_at_250_C": 18.7, "log10_rate_constant_per_second": {"r²SCAN+rVV10": [-4.0, 0.3, 3.3], "rev-vdW-DF2": [-1.0, 2.8, 5.3], "optB88-vdW": [-1.4, 2.5, 5.1], "spread": [3.0, 2.5, 2.0]}}}, "fastest_reaction_by_r²SCAN+rVV10_at_250_C": {"equation": "AcOH → C₂H₃O* + O* + H*, in which further bonds part too", "sort": "scission of its O–H bond", "lengths_at_its_top_Å": {"O–H, parting": 1.26}, "bader_charge_of_the_gas's_atoms_at_its_end_e": -2.68, "barrier_eV": {"r²SCAN+rVV10": 0.53, "optB88-vdW": 0.53}, "top_eV": {"r²SCAN+rVV10": -1.41, "rev-vdW-DF2": -1.21, "optB88-vdW": -1.19, "spread": "0.22 eV (16%)"}, "reaction_energy_eV": {"r²SCAN+rVV10": -4.46, "rev-vdW-DF2": -4.04, "optB88-vdW": -4.04, "spread": "0.42 eV (9%)"}, "vibrations": "calculated", "log10_prefactor_per_second_at_250_C": 13.1, "notes_on_the_results": {"doubts": ["Bonds other than its own changed too, and the energies include that."]}}, "log10_rate_of_the_fastest_reaction_per_site_per_second": {"r²SCAN+rVV10": [5.5, 5.5, 5.4], "rev-vdW-DF2": [5.5, 5.5, 5.4], "optB88-vdW": [5.5, 5.5, 5.4], "spread": [0.0, 0.0, 0.0]}, "other_reactions": [{"equation": "AcOH → C₂H₃O₂* + H*, by C–H scission", "doubts": ["Some of these results are doubtful; see the notes after them."], "r²SCAN+rVV10": {"reaction_energy_eV": -2.2}, "notes_on_the_results": {"doubts": ["Its reaction energy is that of a lower form of the product, to which no way was calculated."]}}], "notes_on_the_results": {"doubts": ["The bound molecule has a bond far longer than in the gas (C–O, by 20%), so it's only loosely called whole."]}}, "SiO₂": {"cell": "1.45 nm², 101 atoms before the gas, 1×1 k-points and 540 eV", "whole_molecule": {"held_by": "2 hydrogen bonds between its O and the face's H and 1 hydrogen bond between its H and the face's O", "shortest_distances_Å": {"its O to the face's H": 1.74, "its H to the face's O": 1.82}, "bader_charge_of_the_bound_molecule_e": 0.03, "binding_energy_eV": {"r²SCAN+rVV10": -1.1, "rev-vdW-DF2": -1.05, "optB88-vdW": -1.18, "HSE06-D3(BJ)": -1.12, "ωB97M-V": -1.06, "spread": "0.13 eV (12%)"}, "vibrations": "calculated", "desorption": {"log10_prefactor_per_second_at_250_C": 17.8, "log10_rate_constant_per_second": {"r²SCAN+rVV10": [5.9, 8.2, 9.7], "rev-vdW-DF2": [6.5, 8.7, 10.1], "optB88-vdW": [4.9, 7.4, 9.0], "HSE06-D3(BJ)": [5.7, 8.0, 9.6], "ωB97M-V": [6.4, 8.6, 10.0], "spread": [1.6, 1.3, 1.1]}}}, "fastest_reaction_by_r²SCAN+rVV10_at_250_C": {"equation": "OH* + AcOH → OAc* + H₂O", "sort": "condensation of its O–H with the face's O–H group", "lengths_at_its_top_Å": {"O–H, parting": 1.17, "Si–O, parting": 1.78, "H–O, forming": 1.22, "Si–O, forming": 1.84}, "barrier_eV": {"r²SCAN+rVV10": 1.08, "rev-vdW-DF2": 1.09, "optB88-vdW": 1.15, "HSE06-D3(BJ)": 1.16, "ωB97M-V": 1.15, "spread": "0.08 eV (7%)"}, "top_eV": {"r²SCAN+rVV10": -0.02, "rev-vdW-DF2": 0.04, "optB88-vdW": -0.04, "HSE06-D3(BJ)": 0.04, "ωB97M-V": 0.09, "spread": "0.13 eV"}, "reaction_energy_with_the_by_product_in_the_gas_eV": {"r²SCAN+rVV10": 0.02, "rev-vdW-DF2": 0.08, "optB88-vdW": -0.01, "HSE06-D3(BJ)": 0.03, "ωB97M-V": -0.02, "spread": "0.10 eV"}, "the_same_with_the_product_settled_to_a_lower_form_which_the_rates_do_not_use_eV": {"r²SCAN+rVV10": -0.14, "rev-vdW-DF2": -0.14, "optB88-vdW": -0.2, "HSE06-D3(BJ)": -0.17, "ωB97M-V": -0.16, "spread": "0.06 eV (43%)"}, "desorption_barrier_of_the_by_product_eV": {"r²SCAN+rVV10": 0.55, "rev-vdW-DF2": 0.53, "optB88-vdW": 0.59, "HSE06-D3(BJ)": 0.54}, "vibrations": "calculated", "log10_prefactor_per_second_at_250_C": 12.2}, "log10_rate_of_the_fastest_reaction_per_site_per_second": {"r²SCAN+rVV10": [-0.1, 0.0, 0.0], "rev-vdW-DF2": [-0.7, -0.6, -0.6], "optB88-vdW": [-0.5, 0.1, 0.1], "HSE06-D3(BJ)": [-0.9, -0.6, -0.6], "ωB97M-V": [-1.3, -1.1, -0.9], "spread": [1.2, 1.2, 1.0]}, "other_reactions": [{"equation": "AcOH → OAc* + H*, by O–H scission, opening one of the face's Si–O bonds", "doubts": ["Its top is the highest structure on the lowest way through all that DFT's search calculated, and may be no true saddle.", "Some of these results are doubtful; see the notes after them."], "r²SCAN+rVV10": {"reaction_energy_eV": -0.92}, "notes_on_the_results": {"doubts": ["At 250 °C its product mostly falls back.", "Its top has no imaginary vibration among the atoms that were moved, so it's very flat, or needs more of the face to move."]}}]}}, "inhibitor_layers": {"Mo(110)": {"form": "a layer of C₂H₃O and O from AcOH, held by C–Mo and O–Mo bonds (AcOH → C₂H₃O* + O* + ½ H₂)", "doubts": ["Some of these results are doubtful; see the notes after them."], "molecules_in_the_cell": 6, "molecules_per_nm2": 3.9, "height_Å": 3.7, "bonds_to_the_face_of_its_largest_fragment": {"C–Mo": {"for_each_molecule": 2.8, "mean_Å": 2.27}, "O–Mo": {"for_each_molecule": 2.7, "mean_Å": 2.21}}, "share_of_the_face_hidden_from_above": 0.85, "widest_opening_from_above_Å": 1.7, "widest_opening_with_one_missing_Å": 2.7, "energy_of_adding_the_first_eV": {"r²SCAN+rVV10": -3.98, "rev-vdW-DF2": -3.7, "optB88-vdW": -3.73, "spread": "0.28 eV (7%)"}, "loss_by_heat": {"equation": "C₂H₃O* → CH₃* + CO*", "doubts": ["An acid's layer on a metal may also decompose by C–O or C–H scission, which wasn't searched, and so may go far sooner than this.", "Some of these results are doubtful; see the notes after them."], "vibrations": "calculated and estimated", "notes_on_the_results": {"doubts": ["By r²SCAN+rVV10 at 250 °C its product mostly falls back, so its rate of crossing is an upper limit on its decomposing by this path.", "In C₂H₃O* → CH₃* + CO* nothing was followed to the gas. Its products lie where the path ended, which may be far above their lowest places. So the molecule may decompose nearly as fast as it crosses that top."]}}, "loss_by_H₂": {"equation": "C₂H₃O* + H₂ → C₂H₄O + H*", "doubts": ["Some of these results are doubtful; see the notes after them."], "note": "In r²SCAN+rVV10 its top is crossed far faster than this, and the rate is set by the escape of what leaves.", "vibrations": "calculated", "notes_on_the_results": {"doubts": ["The layer is crowded, in that its weakest molecule gains 1.1 eV less than a lone one in r²SCAN+rVV10. Any one molecule's loss can relieve that, so a fast loss may only thin the layer."]}}, "notes_on_the_results": {"doubts": ["A lone molecule's first product reacted further as DFT relaxed it, and the layer is of what it became. In a crowded layer that might not happen."]}}, "SiO₂": {"form": "a layer of C₂H₃O₂ from AcOH, held by O–Si bonds, in place of some of the face's OH (AcOH + OH* → C₂H₃O₂* + H₂O)", "molecules_in_the_cell": 5, "molecules_per_nm2": 3.4, "height_Å": 2.2, "bonds_to_the_face": {"O–Si": {"for_each_molecule": 1.0, "mean_Å": 1.65}}, "hydrogen_bonds": {"the face's O–H to its O": {"for_each_molecule": 0.2, "mean_Å": 1.73}}, "share_of_the_face_hidden_from_above": 0.6, "widest_opening_from_above_Å": 4.5, "widest_opening_with_one_missing_Å": 7.0, "face's_protons_left_in_the_cell": {"O–H": 1}, "energy_of_adding_the_first_eV": {"r²SCAN+rVV10": -0.14, "rev-vdW-DF2": -0.14, "optB88-vdW": -0.2, "HSE06-D3(BJ)": -0.17, "ωB97M-V": -0.16, "spread": "0.06 eV (43%)"}, "loss_by_heat": {"equation": "C₂H₃O₂* + H* → AcOH", "doubts": ["Some of these results are doubtful; see the notes after them."], "reaction_energy_with_the_by_product_in_the_gas_eV": {"r²SCAN+rVV10": 1.58, "rev-vdW-DF2": 1.35, "optB88-vdW": 1.54, "HSE06-D3(BJ)": 1.57, "ωB97M-V": 1.6, "spread": "0.25 eV (16%)"}, "vibrations": "calculated", "notes_on_the_results": {"doubts": ["The step C₂H₃O₂* + H* → AcOH uses up a cell's 1 remaining acidic H, so by itself it can take at most 1 of its 5 molecules, and only thins the layer.", "The layer is crowded, in that its weakest molecule gains 0.3 eV less than a lone one in r²SCAN+rVV10. Any one molecule's loss can relieve that, so a fast loss may only thin the layer."]}}, "loss_by_H₂": {"equation": "C₂H₃O₂* + H₂ → AcOH + H*", "doubts": ["Some of these results are doubtful; see the notes after them."], "vibrations": "calculated", "notes_on_the_results": {"doubts": ["The layer is crowded, in that its weakest molecule gains 0.3 eV less than a lone one in r²SCAN+rVV10. Any one molecule's loss can relieve that, so a fast loss may only thin the layer."]}}}}, "precursor_on_a_full_layer": {"Mo(110)": {"note": "These take the layer as given, though r²SCAN+rVV10 doesn't show it to stay at 250 or 350 °C.", "cell": "1.54 nm², with 130 atoms in the slab and its layer, 2×2 k-points and a cutoff of 540 eV", "not_searched": ["No further reaction was searched, since in the learned potential the precursor reacts freely with the face itself."], "whole_molecule": {"held_by": "no bond or hydrogen bond, going by distances", "shortest_distances_Å": {"its H to the face's Mo": 3.18}, "height_of_its_Mo_above_the_undisturbed_layer's_highest_heavy_atom_Å": 2.4, "bader_charge_of_the_bound_molecule_e": 0.1, "binding_energy_eV": {"r²SCAN+rVV10": -0.84, "rev-vdW-DF2": -0.71, "optB88-vdW": -0.96, "spread": "0.25 eV (30%)"}, "vibrations": "estimated", "desorption": {"log10_prefactor_per_second_at_250_C": 17.0, "log10_rate_constant_per_second": {"r²SCAN+rVV10": [8.3, 10.0, 11.1], "rev-vdW-DF2": [10.0, 11.3, 12.2], "optB88-vdW": [6.9, 8.9, 10.2], "spread": [3.1, 2.4, 2.0]}}}, "fastest_reaction_by_r²SCAN+rVV10_at_250_C": {"equation": "MoCp₂H₂ → MoH(C₅H₅)₂* + H*", "doubts": ["Its way in between the inhibitors wasn't followed all the way from the gas, and may have a higher point.", "Some of these results are doubtful; see the notes after them."], "sort": "scission of its Mo–H bond", "lengths_at_its_top_Å": {"Mo–H, parting": 2.17}, "reaction_energy_eV": {"r²SCAN+rVV10": -0.51, "rev-vdW-DF2": -0.23, "optB88-vdW": -0.52, "spread": "0.29 eV (57%)"}, "vibrations": "estimated", "log10_prefactor_per_second_at_250_C": 13.0, "notes_on_the_results": {"doubts": ["By r²SCAN+rVV10 at 250 °C its H could return within a second, so its rate holds only if that H is carried off."]}}}}, "precursor_on_a_layer_with_one_molecule_missing": {"Mo(110)": {"note": "These take the layer as given, though r²SCAN+rVV10 doesn't show it to stay at 250 or 350 °C.", "cell": "1.54 nm², with 123 atoms in the slab and its layer, 2×2 k-points and a cutoff of 540 eV", "doubts": ["Some of these results are doubtful; see the notes after them."], "whole_molecule": {"held_by": "bonding of its Mo to an inhibitor's O, bonding of its H to the face's Mo and bonding of its Mo to the face's Mo", "shortest_distances_Å": {"its H to the face's Mo": 1.9, "its Mo to an inhibitor's O": 2.1}, "height_of_its_Mo_above_the_undisturbed_layer's_highest_heavy_atom_Å": -0.4, "bader_charge_of_the_bound_molecule_e": 0.25, "binding_energy_eV": {"r²SCAN+rVV10": -1.05, "rev-vdW-DF2": -0.86, "optB88-vdW": -1.1, "spread": "0.24 eV (23%)"}, "vibrations": "estimated", "desorption": {"log10_prefactor_per_second_at_250_C": 16.8, "log10_rate_constant_per_second": {"r²SCAN+rVV10": [4.3, 6.7, 8.3], "rev-vdW-DF2": [6.6, 8.6, 9.9], "optB88-vdW": [3.7, 6.2, 7.9], "spread": [2.9, 2.4, 2.0]}}}, "fastest_reaction_by_r²SCAN+rVV10_at_250_C": {"equation": "MoCp₂H₂ → MoH(C₅H₅)₂* + H*", "doubts": ["Some of these results are doubtful; see the notes after them."], "sort": "scission of its Mo–H bond", "lengths_at_its_top_Å": {"Mo–H, parting": 2.31}, "barrier_eV": {"r²SCAN+rVV10": 0.5, "optB88-vdW": 0.74}, "reaction_energy_eV": {"r²SCAN+rVV10": -1.19, "rev-vdW-DF2": -0.97, "optB88-vdW": -0.91, "spread": "0.28 eV (24%)"}, "vibrations": "estimated", "log10_prefactor_per_second_at_250_C": 10.7, "notes_on_the_results": {"doubts": ["By r²SCAN+rVV10 at 250 °C its H could return within a second, so its rate holds only if that H is carried off.", "Its saddle wasn't followed down to the reactants and the products.", "Its own way in had a hump, which isn't counted, since in the learned potential another pose gets to the face more easily. No path between the two was searched.", "The search moved inhibitors by up to 1.9 Å across the face, and the energies include that. No barrier to those moves was calculated, so the layer may block more than this shows."]}}, "other_reactions": [{"equation": "MoCp₂H₂ → C₁₀H₁₁Mo* + H*, by C–H scission", "doubts": ["Its product was made from a whole precursor that had reached the metal, by moving one H atom, and no path to that form was searched.", "Some of these results are doubtful; see the notes after them."], "r²SCAN+rVV10": {"reaction_energy_eV": -1.27}, "notes_on_the_results": {"doubts": ["The search took the layer to a lower form. Relaxed alone in r²SCAN+rVV10, it lies 0.08 eV lower for the products on the surface, and that energy counts from it. No barrier to the layer's change was calculated.", "The search moved inhibitors by up to 1.8 Å across the face, and the energies include that. No barrier to those moves was calculated, so the layer may block more than this shows."]}}], "notes_on_the_results": {"doubts": ["The search took the layer to a lower form. Relaxed alone in r²SCAN+rVV10, it lies 0.14 eV lower for the bound precursor, and that energy counts from it. No barrier to the layer's change was calculated."]}}}}